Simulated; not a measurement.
{"formula": "HgCd2Te2Se", "space_group": "Cmc2_1", "property": "point defect", "of": {"defect": "Hg vacancy"}, "method": {"name": "HSE06 supercell at one k-point, with the atoms held where r²SCAN+rVV10 left them after a search in PBEsol, and corrected for its size", "program": "VASP 6.6.1, with our DFT code for the band gap and the permittivities, and pydefect 0.10.1 for the correction"}, "notes": ["Charges from +4 to −2 were calculated, in a supercell of 48 atoms whose images lie 10.8 Å apart. There, at one mean-value k-point, away from Γ, VASP relaxed 33 defect structures with PBEsol, and then, with r²SCAN+rVV10, the best at each charge that the defect held. A relaxation stops, often at its first step in the second functional, once it is predicted to gain under 4 meV more in the first or 8 meV in the second, and that gain is counted. One that runs out of steps may have up to 50 meV left. The size correction (after Kumagai and Oba) uses a static permittivity of 12.6 to 13.7 by axis.", "The remaining notes are on the crystal's structure and ground state.", "Without spin–orbit coupling, a narrow gap in r²SCAN+rVV10 of a compound of Sb, Te, Hg or Tl can be too wide as well as too narrow.", "With spin–orbit coupling a gap in r²SCAN+rVV10 is usually too narrow, so it needn't be nearer the real one than the gap without."], "caution": "Some of these results are doubtful; see the notes after them.", "structure": {"cell": {"a": 13.528, "b": 7.801, "c": 7.404}, "sites": [["Hg", "4a", 0, 0.1631, 0], ["Cd", "8b", 0.158, 0.3232, 0.4751], ["Te", "8b", 0.1656, 0.3336, 0.8561], ["Se", "4a", 0, 0.1575, 0.361]], "relaxed_in": "r²SCAN+rVV10", "starting_structure": "a calculated one from the Alexandria database"}, "values": {"host_band_gap_eV": 1.01, "stable_charges": [2, 0, -2], "transition_levels": [{"charges": "+2/0", "above_valence_band_eV": 0.23, "below_conduction_band_eV": 0.78}, {"charges": "0/-2", "above_valence_band_eV": 0.54, "below_conduction_band_eV": 0.47}]}, "ground_state": {"method": "r²SCAN+rVV10", "program": "our DFT code", "energy_above_hull_meV_per_atom": 35, "magnetic_order": "none"}, "notes_on_the_results": {"notes": ["VASP then ran HSE06 on six of the defect's structures and on the perfect cell, with the atoms held. Those are the states that were stable in r²SCAN or might become so, and the hybrid hasn't tested any other charge. The valence-band top is the perfect cell's highest level, moved by r²SCAN's step from its k-point to the true top, and the gap of 1.0 eV is HSE06's by our DFT code. These values leave out spin–orbit coupling, which narrows the ground state's gap by 0.19 eV.", "A hybrid can put a charge's structures and spins in another order than r²SCAN+rVV10 does, and tends to favour bonds between anions. So any other one that r²SCAN+rVV10 had relaxed was to be repeated too, if by r²SCAN+rVV10's differences of energy it would come within 0.2 eV of being stable in HSE06, within 0.5 eV at a charge that HSE06 hadn't yet run, or within 0.8 eV where it has more such bonds than r²SCAN+rVV10's choice. That added one run, at a charge of +2. For the charge of +2, a state with one more such bond lies 0.10 eV below the first one that HSE06 ran, and takes its place. r²SCAN+rVV10 had put it about as low as its own choice.", "As the Fermi level rises through the gap, the defect's charge goes from +2 to 0, then −2. (+2/0) lies 0.23 eV above the valence-band top and 0.78 eV below the conduction-band bottom. It takes more than one electron at once (negative U), and there the charge +1 lies 0.30 eV higher. (0/−2) lies 0.54 eV above the valence-band top and 0.47 eV below the conduction-band bottom. It takes more than one electron at once (negative U), and there the charge −1 lies 0.21 eV higher.", "Counting from the valence-band top, the study from r²SCAN+rVV10's energies, in the same gap, has (+2/0) at 0.02 eV; (0/−2) at 0.40 eV.", "At a charge of −2, its 2 nearest Se (at first 2.67 to 2.70 Å away) move about 0.2 Å inwards, and its 2 nearest Te (at first 2.81 Å away) move about 0.35 Å inwards. At a charge of 0, its 2 nearest Se (at first 2.67 to 2.70 Å away) move about 0.3 Å inwards, and its 2 nearest Te (at first 2.81 Å away) move about 0.7 Å inwards, and two Te have formed a bond of 2.82 Å. At a charge of +2, one Te atom nearby moves 3.4 Å, into the empty site, and then has 2 Se at 2.77 Å and 1 Te at 2.88 Å.", "At a charge of 0 or above, the vacancy's holes can bond the anions around it in many ways. So further starting structures brought those anions together, or moved one towards the empty site. The most promising new structures, if any, were also relaxed in r²SCAN+rVV10, and count where it finds them clearly lower. A still lower one isn't ruled out. That near the valence-band top, and at so high a charge, (+2/0) may not lie in the gap at all, given the error of the correction for the cell's size.", "At a charge of +2 it has in effect become Te on Hg's site beside a vacancy of Te. No barrier to that change was calculated, so a plain vacancy may persist, with other levels. Only the nearest neighbours are listed, so longer bonds may be left out."], "on_the_method": {"known_error": "This sort of defect wasn't checked systematically, but donors' levels deeper than 0.1 eV were 0.3 eV from measured ones on average, and anion vacancies' 0.5 eV."}}, "run_times": {"this_property": ["Our DFT code, r²SCAN single point, 2 runs (12 atoms): 14 s (3×3×3 k-mesh) and 35 s (5×5×5 k-mesh) on 4 vCPUs (AMD EPYC).", "Our DFT code, r²SCAN single point with band energies (12 atoms, 72 k-points, bands at 76 k-points): 23 s on 16 vCPUs (AMD EPYC).", "Our DFT code, r²SCAN single point with band energies (12 atoms, 72 k-points, bands at 4 k-points): 23 s on 4 vCPUs (AMD EPYC).", "Our DFT code, HSE06 single point (12 atoms, 36 k-points): 2.3 min on 16 vCPUs (AMD EPYC).", "Our DFT code, r²SCAN single point with band energies (12 atoms, 60 k-points, bands at 4 k-points): 24 s on 4 vCPUs (AMD EPYC).", "Our DFT code, r²SCAN DFPT Γ-point phonons, permittivity and Born charges with their ground state (12 atoms, 5×5×5 k-mesh, further k-points of its own for the field's response): 3.7 min on 16 vCPUs (AMD EPYC).", "pydefect, finite-size charge corrections, 38 runs: 2 to 3 s each on 4 vCPUs (AMD EPYC), summing to 81 s.", "Its runs, timed or not, include those on the perfect crystal, and the semilocal search for the defect's structures."]}}